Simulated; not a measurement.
{"formula": "Bi6MgO8(SO4)2", "space_group": "C2", "property": "point defect", "of": {"defect": "Gd on Bi's site", "site": ["Bi", "4c", 0.0221, 0, 0.6947]}, "method": {"name": "r²SCAN supercell at one k-point, searched from several starting structures in PBEsol, corrected for its size, and set against HSE06's band edges, with the 4f electrons of Gd held in the core, as many as Gd³⁺ has, but put in the valence for a final correction to the energy", "program": "VASP 6.6.1, with our DFT code for the band edges and the permittivity, and pydefect 0.10.1 for the correction", "known_error": "This sort of defect wasn't checked systematically, but donors' levels deeper than 0.1 eV were 0.4 eV from measured ones on average, and anion vacancies' 0.6 eV; any level at which the 4f shell of Gd gains or loses an electron is missing, and so is any charge that needs one; formation energies were 0.5 eV off for Schottky and Frenkel pairs, nearly all in halides, and a like calculation of neutral oxygen vacancies was 0.8 eV off. The correction for Gd's 4f electrons hasn't been checked against measurement."}, "notes": ["O₂ is taken as no richer than at 1000 K and 1 bar, and all else is at 0 K.", "An electron that might trap itself beside it wasn't sought. This Gd has no valence electron left to give once the defect's charge is 0, so at +2 the further holes are on the host's atoms. Only the nearest neighbours are listed, so longer bonds may be left out. In such a compound of Bi, HSE06's gap may be too wide as well as too narrow, and the levels' depths err with it. The edges' error also passes into the formation energies of charged states, and of those with a shallow or localised carrier.", "The remaining notes are on the crystal's structure and ground state.", "With spin–orbit coupling a gap in r²SCAN is usually too narrow, so it needn't be nearer the real one than the gap without."], "caution": "Some of these results are doubtful; see the notes after them.", "structure": {"cell": {"a": 15.557, "b": 5.543, "c": 11.347, "beta": 131.85}, "sites": [["Bi", "4c", 0.0221, 0, 0.6947], ["Bi", "4c", 0.1535, 0.5054, 0.6457], ["Bi", "4c", 0.1608, 0.5787, 0.9906], ["Mg", "2a", 0, 0.9898, 0], ["S", "4c", 0.142, 0.4674, 0.2733], ["O", "2b", 0, 0.2774, 0.5], ["O", "2b", 0, 0.7558, 0.5], ["O", "4c", 0.0696, 0.4965, 0.3145], ["O", "4c", 0.093, 0.9313, 0.9436], ["O", "4c", 0.1061, 0.2437, 0.1776], ["O", "4c", 0.1192, 0.6775, 0.1723], ["O", "4c", 0.1622, 0.7286, 0.8111], ["O", "4c", 0.1729, 0.2339, 0.8141], ["O", "4c", 0.2348, 0.9551, 0.5871]], "relaxed_in": "r²SCAN", "starting_structure": "a guess, made by putting other elements into another crystal's structure, and relaxing or resizing it with learned potentials"}, "values": {"host_band_gap_eV": 4.3, "stable_charges": [0], "further_charges_may_be_stable": true, "transition_levels": [], "formation_energy_with_fermi_level_at_valence_band_top_eV": {"0": 0.33}, "formation_energy_with_fermi_level_in_mid_gap_eV": 0.33, "growth_for_these_energies": {"favours_the_defect": "most", "chemical_potentials_from_elements_at_0_K_eV": {"Gd": -7.84, "Bi": -1.61}, "in_equilibrium_with": ["solid MgO from the Materials Project", "solid Gd₃Bi₅O₁₂ (structure by analogy)", "solid Gd₂O₂(SO₄) (structure by analogy)"]}}, "ground_state": {"method": "r²SCAN", "program": "our DFT code", "energy_above_hull_meV_per_atom": 0, "magnetic_order": "none"}, "notes_on_the_results": {"notes": ["Charges from +2 to −2 were calculated, in a supercell of 75 atoms whose images lie 11.3 Å apart. There, at one mean-value k-point, away from Γ, VASP relaxed 19 defect structures with PBEsol, and then, with r²SCAN, the best at each charge that the defect held. A relaxation stops, often at its first step in the second functional, once it is predicted to gain under 4 meV more in the first or 8 meV in the second, and that gain is counted. One that runs out of steps may have up to 50 meV left. The size correction (after Kumagai and Oba) uses a static permittivity of 13 to 28 by axis. Of three sites it is on the one that is lowest at a charge of 0, by 0.03 and 0.26 eV in PBEsol. Its other charges were started only there, and on another site its levels may differ.", "Aligned by the mean electrostatic potential, HSE06's valence-band top lies 0.55 eV below r²SCAN's, and its conduction-band bottom 0.23 eV above r²SCAN's, whose gap is 3.52 eV with the supercell's settings. These values leave out spin–orbit coupling, which narrows the ground state's gap by 0.33 eV. Unless it is said below, a deep level stays put while those edges move, so its depth changes by that edge's shift.", "The charges' crossing (+2/0) lies 0.42 eV above the valence-band top.", "At a charge of 0, it has 7 O at 2.27 to 2.66 Å, where Bi had 5 O at 2.19 to 2.52 Å. At a charge of +2, it has 8 O at 2.26 to 2.71 Å, where Bi had 5 O at 2.19 to 2.52 Å, and lies 0.4 Å off the site, and one O atom has moved 1.2 Å off its site, and two O have formed a bond of 1.49 Å. At a charge of +1 the defect has the localised hole. 82% of its orbital is on one O. The O's bond to Mg, of 1.95 Å, lengthens by 0.04 Å, its bond to Bi, of 2.13 Å, lengthens by 0.24 Å, and its bond to Gd, of 2.27 Å, lengthens by 0.10 Å.", "The following capture's numbers are only for information, and aren't settled, since the energy of one of its two charges isn't. At a charge of +1 the defect can capture an electron from the conduction-band bottom, which frees 3.60 eV. The atoms then move, by 4.8 amu^½ Å in mass-weighted distance, and give 1.19 eV to phonons, so the emission peaks at 2.41 eV. Of that relaxation, 0.33 eV is the correction for the cell's size, mostly for the ions' polarisation beyond it. The motion and its forces are only those within the cell. By the forces that set off that motion, the phonons' mean energy is 42 meV, and so the Huang–Rhys factor is 28. That makes the band 0.53 eV wide at half its height in the cold, and 0.64 eV at 300 K. The two states' parabolas cross 1.2 eV up, which is the classical barrier to capture without light. Any error in HSE06's gap passes into these energies.", "The 4f electrons of Gd are held in the core, so any band edge, level or trapping that they would bring is left out. But the competing phases have those electrons in the valence. So VASP repeated the finished supercell that way at a charge of 0, with the atoms held and seven more unpaired electrons, and likewise the ferromagnetic metal. That moved the formation energy by +0.30 eV at 0, which the energies here include. The change at 0 is taken to hold at charges of +2 and +1 too, where Gd's own state is much the same.", "A hole traps itself beside it by 0.70 eV, and in the perfect crystal by 0.67 eV, so the defect hardly binds it, and the energy and levels at a charge of +1 aren't counted. Whether a charge more positive than 0 is stable isn't known, since that turns on an energy that this method can't give.", "These numbers aren't settled, and are only for information. With the Fermi level at the valence-band top, the formation energy came out at −0.51 eV at a charge of +2 and −0.38 eV at +1. A localised carrier's energy is from an orbital of the distorted cell without it, and moves with its band edge from r²SCAN to HSE06. Counted from the valence-band top, the runs put the level (+2/+1) at 0.14 eV and the level (+1/0) at 0.70 eV.", "The remaining notes are on the crystal's structure and ground state.", "Without spin–orbit coupling, a wide gap in r²SCAN of an oxide of Bi is typically within about 10% of the measured edge of absorption."]}, "run_times": {"this_property": ["Our DFT code, r²SCAN single point (25 atoms, 24 k-points): 19 s on 4 vCPUs (Intel Xeon).", "Our DFT code, HSE06 single point with band energies (25 atoms, 24 k-points, bands at 1 k-point): 2.5 min on 16 vCPUs (Intel Xeon).", "Our DFT code, r²SCAN single point with band energies (25 atoms, 72 k-points, bands at 4 k-points): 15 s on 16 vCPUs (Intel Xeon).", "Our DFT code, r²SCAN DFPT Γ-point phonons, permittivity and Born charges with their ground state (25 atoms, 24 k-points, further k-points of its own for the field's response): 2.3 min on 16 vCPUs (Intel Xeon).", "pydefect, finite-size charge corrections, 21 runs: 2 to 6 s each on 4 vCPUs (AMD EPYC), summing to 65 s.", "Its runs, timed or not, include those on the perfect crystal, and any on an element, but not those behind its hull of competing phases."]}}